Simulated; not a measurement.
{"formula": "Ca2Pd3In", "space_group": "R-3m", "property": "surface energy and work function", "of": {"face": "(0 0 0 1)", "terminations": ["In, with Ca at 0.52 Å beneath it as cut", "Ca, with 3 Pd at 1.64 Å beneath it as cut"]}, "method": {"name": "r²SCAN on a slab", "program": "dft", "known_error": "In our r²SCAN tests, work functions were 0.2 eV too low on average and up to 0.7 (37 faces of 16 crystals), and five elements' mean surface energies within 21% of measurement; compounds' are untested."}, "notes": ["The surface stress is rough: in our test on one face of a metal, it went from 0.8 to 1.9 N/m with the mesh and the thickness.", "The cut breaks 21.2 Ca–Pd (3.14 Å), 10.6 Ca–Ca (3.46 Å), 10.6 Ca–In (3.34 Å) and 10.6 Pd–In (2.71 Å) bonds per nm², for the two new faces together.", "The slab's two sides differ, so its energy and stress are their means, and any pair of numbers is in the order of the terminations.", "The slab is bare and stoichiometric. A learned potential (PET-OMat) chose its cut and starting positions, from which r²SCAN relaxed it, with its middle held. A reconstruction may have been missed, and no other thickness was tried."], "values": {"mean_surface_energy_J_per_m2": 1.13, "work_function_eV": [3.74, 2.34], "mean_tensile_surface_stress_averaged_over_directions_N_per_m": 2.1, "outer_atoms_move_out_from_slab_middle_A": [{"In": -0.05}, {"Ca": -0.27}]}, "structure": {"cell": {"a": 5.712, "c": 12.905}, "sites": [["Ca", "6c", 0, 0, 0.3733], ["Pd", "9d", 0.5, 0, 0.5], ["In", "3a", 0, 0, 0]], "relaxed_in": "r²SCAN", "starting_structure": "a calculated one from the Alexandria database", "slab": {"atoms": 24, "thickness_A": 17.2, "surface_cell": {"a": 5.71, "b": 5.71, "gamma": 120.0}}}, "ground_state": {"method": "r²SCAN", "program": "dft", "energy_above_hull_meV_per_atom": 0, "magnetic_order": "none"}, "notes_on_the_results": {"notes": ["Another cut of this face gives 1.1 J/m²."]}, "run_times": {"this_property": ["The learned potential PET-OMat, first guess at the structure, which DFT may not use (6 atoms): 6 s on 4 vCPUs (Intel Xeon).", "The learned potential PET-OMat, screening and relaxations of candidate slabs, 3 runs (at most 112 atoms): from 37 s (1 face) to 2.6 min (12 faces) on 16 vCPUs (Intel Xeon), summing to 3.9 min.", "r²SCAN relaxation in a fixed cell, 6 runs (cell with vacuum): from 25 s (24 atoms, 49 k-points, 4 steps) to 77 s (48 atoms, 28 k-points, 4 steps) on 16 vCPUs (AMD EPYC), summing to 4.9 min.", "r²SCAN single point, 9 runs: from 22 s (24 atoms, 100 k-points, cell with vacuum) to 83 s (48 atoms, 60 k-points, cell with vacuum) on 16 vCPUs, summing to 7.2 min.", "r²SCAN single point, 3 runs (6 atoms): from 32 s (1,500 k-points) to 82 s (1,700 k-points) on 4 vCPUs (AMD EPYC), summing to 2.6 min.", "Together these used 4.5 vCPU-hours.", "These runs were for 6 cuts of its faces together."]}}